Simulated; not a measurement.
{"material": "amorphous C₅₅H₃₅Si₁₀ at 2.283 g/cm³", "nominal_atomic_percent": {"C": 55.0, "H": 35.0, "Si": 10.0}, "how_its_cells_were_made": "Learned potentials (NEPs) cooled 6 melts of about 132 atoms (starting temperature 4000 K) at 8.8 to 35 K/ps, at the stated density. Of several coolings of each, the amorphous one of lowest energy was annealed by the learned potential PET-MAD. The amorphous ones were 6 from NEP89. VASP, in r²SCAN+rVV10 without spin, then relaxed each glass's atoms at 0 K. Springs hindered gas molecules from forming while it was hot. The density is an input. So fast a quench leaves far more dangling bonds than a real film has, and the composition may really crystallise or unmix.", "cell": "Number 5 of 6. One cell's values scatter about the glass's.", "atoms_in_the_cell": {"C": 73, "H": 46, "Si": 14}, "structure": {"method": "A learned potential's quench, last relaxed in r²SCAN+rVV10 by our DFT code.", "cubic_cell_side_angstrom": 9.856, "positions_angstrom": {"C": [[5.49, 1.48, 8.84], [0.8, 7.35, 0.47], [7.5, 5.99, 9.47], [3.79, 6.88, 8.2], [7.2, 5.86, 4.37], [8.42, 1.06, 6.24], [9.26, 4.05, 7.72], [2.99, 7.44, 5.79], [0.35, 9.84, 4.8], [6.27, 5.1, 5.04], [1.89, 9.45, 4.7], [1.47, 1.31, 2.95], [4.58, 3.34, 4.89], [2.14, 7.93, 2.27], [3.2, 7.21, 4.28], [6.38, 8.09, 2.57], [1.87, 8.32, 0.97], [9.53, 8.3, 0.63], [3.46, 9.83, 6.66], [7.58, 1.77, 7.35], [7.57, 7.02, 5.07], [2.58, 0.87, 3.89], [1.77, 6.6, 2.46], [0.84, 6.59, 9.03], [2.48, 8.87, 6.01], [9.59, 7.05, 3.76], [9.33, 5.02, 6.6], [5.97, 5.98, 9.37], [0.76, 2.28, 5.7], [7.24, 8.73, 6.75], [7.52, 8.77, 1.87], [8.14, 4.88, 0.52], [5.44, 6.96, 8.25], [3.3, 6.54, 6.78], [9.52, 9.64, 0.02], [8.67, 7.75, 4.6], [5.74, 8.4, 8.55], [6.1, 6.54, 6.96], [2.11, 2.44, 8.83], [8.71, 7.94, 1.63], [1.09, 1.87, 9.69], [5.56, 1.1, 2.33], [9.14, 6.73, 2.36], [5.06, 8.49, 2.0], [1.68, 2.33, 2.05], [3.5, 9.75, 3.24], [0.26, 7.03, 7.91], [4.63, 9.8, 2.55], [6.56, 9.24, 7.9], [8.04, 3.13, 7.92], [0.99, 0.45, 9.78], [6.92, 3.11, 6.91], [2.52, 5.99, 3.51], [6.48, 1.46, 3.52], [9.03, 8.94, 5.12], [4.36, 3.45, 6.35], [0.61, 2.71, 1.04], [8.16, 9.49, 6.08], [5.5, 4.14, 4.3], [5.58, 3.98, 7.09], [4.73, 0.13, 5.87], [5.97, 5.28, 6.41], [0.22, 0.55, 3.35], [0.58, 6.27, 1.63], [6.93, 7.44, 6.26], [0.12, 1.0, 6.02], [2.69, 8.51, 3.53], [9.84, 6.26, 6.73], [3.05, 3.03, 2.05], [1.4, 5.23, 9.21], [5.65, 2.76, 9.7], [2.09, 9.57, 0.36], [6.8, 0.84, 8.34]], "H": [[2.95, 0.93, 6.7], [7.42, 0.76, 9.24], [0.12, 9.52, 2.72], [5.91, 1.68, 4.41], [9.83, 6.1, 4.22], [7.81, 6.99, 9.77], [9.08, 4.69, 5.6], [0.47, 4.36, 4.03], [0.14, 6.82, 5.84], [5.16, 9.02, 5.62], [5.55, 6.32, 0.47], [9.17, 1.13, 3.25], [6.23, 0.81, 1.52], [5.16, 8.55, 0.93], [4.98, 0.74, 9.45], [2.98, 0.27, 0.63], [7.82, 9.68, 2.38], [6.39, 8.27, 3.64], [7.11, 0.6, 3.79], [5.48, 0.72, 6.38], [4.52, 0.63, 4.95], [8.06, 1.52, 5.32], [3.98, 2.53, 6.78], [4.29, 7.11, 4.18], [3.66, 9.53, 7.69], [4.85, 1.65, 7.99], [0.24, 3.1, 6.14], [9.16, 4.72, 8.56], [4.33, 7.72, 2.18], [9.77, 8.06, 7.86], [0.56, 0.54, 6.91], [1.8, 2.28, 6.01], [1.65, 8.75, 6.71], [6.46, 7.02, 2.44], [2.98, 2.87, 9.36], [3.42, 7.86, 8.5], [8.88, 0.46, 0.69], [8.99, 9.72, 8.93], [7.87, 5.9, 8.44], [5.12, 8.8, 9.33], [2.49, 1.69, 8.14], [0.63, 7.65, 3.76], [7.17, 9.08, 0.88], [8.57, 2.96, 4.42], [7.3, 3.34, 5.93], [0.71, 2.45, 4.63]], "Si": [[4.85, 2.64, 1.52], [1.89, 4.52, 4.44], [3.22, 5.52, 9.49], [5.11, 4.33, 8.88], [1.33, 3.92, 7.96], [7.66, 2.96, 3.25], [0.22, 4.65, 0.69], [7.48, 3.25, 9.71], [5.61, 4.55, 2.5], [8.74, 2.24, 1.4], [7.77, 5.29, 2.49], [3.16, 2.7, 3.93], [2.9, 4.74, 6.46], [3.43, 4.99, 1.96]]}}, "density": {"method": "It's an input.", "g_per_cm3": 2.28}, "pressure": {"method": "The static pressure at that density, in r²SCAN+rVV10 by our DFT code.", "known_error": "It was within 1.5 GPa of VASP's in 19 films. It depends on the quench, and isn't a prediction of a deposited film's stress.", "gpa": 7.9}, "thermal_conductivity": {"method": "Calculated by the harmonic theory of Allen and Feldman, in r²SCAN+rVV10 without spin, by our plane-wave PAW DFT code. That relaxed the cell's atoms again at its volume, to 0.003 eV/Å, and found its force constants by perturbation theory, at 500 eV and the k-point (¼, ¼, ¼). They were interpolated to 4×4×4 wavevectors. The long-ranged forces of the Born charges are left out in this cell, where the filled and empty levels at that k-point, which may be a defect's, lie within 0.5 eV, and the levels there are smeared by 0.05 eV. A mode's diffusivity sums its couplings to the others by the heat flux, and we gave that sum's delta function a Gaussian's standard deviation of 2.3 meV, which is four spacings of the lower half of the modes. The modes have Bose–Einstein statistics, and the structure is frozen at every temperature. Anharmonicity, the long free paths of sound waves, any electrons' heat and a film's interfaces are left out.", "known_error": "It failed its check, and can read far too low. For 17 films of silicon nitride, silicon and carbon at room temperature, it gave a median 0.7 of the measured value, and 0.4 to 1.0 for eight in ten. It told them apart no better than one constant does. Hydrogenated silicon came out at a third of the measured value, and a bulk diamond-like carbon at under a tenth. Three carbon films read 0.8 to 1.5 at room temperature, and 0.4 to 0.9 at 100 K.", "cautions": ["Some of these results are doubtful; see the notes after them."], "at_300_k_w_per_m_k": 1.03, "along_x_y_and_z_at_300_k_w_per_m_k": [0.932, 1.26, 0.885], "by_temperature_w_per_m_k": {"100 K": 0.38, "150 K": 0.61, "200 K": 0.787, "250 K": 0.923, "300 K": 1.03, "400 K": 1.17, "500 K": 1.26, "600 K": 1.32}, "notes_on_the_results": {"cautions": ["In this cell, halving or doubling the Gaussian changes the value at 100 K by 13%."]}}, "run_times": ["r²SCAN+rVV10 relaxation, perturbation theory and Allen–Feldman sums in our DFT code (133 atoms): 600 s on 16 vCPUs (AMD EPYC)."]}